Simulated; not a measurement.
{"fragment": "Ti(CH2)", "formula": "TiCH2", "face": "Ti₅Si₃(0001)", "about": "Part of a network of reactions for the thermal atomic layer deposition of Ti5Si3 on itself. The slab was cut from the crystal at rev-vdW-DF2's lattice (a = 7.444, c = 5.105 Å), and is 7.7 Å thick, with its lowest 53% of atoms held and Si and Ti outermost. In rev-vdW-DF2 it had the lowest surface energy of 13 endings of 3 low-index faces that aren't polar, each in its smallest cell, at chemical potentials midway between those of the film's equilibria with its two neighbouring solids. It's a magnet in rev-vdW-DF2, with up to 0.3 μB on an atom, and the learned potentials that proposed its structures take no spin. In rev-vdW-DF2's tests of this slab with Cl, CO and an adatom, a finer k-mesh than the energies' moved an energy of adsorption by up to 0.005 eV (0.2%), and more held layers by 0.08 eV (3.8%), where the percentages are of those energies' mean size. The moments lie in the slab's held underside, and the calculated crystal has none. They vary by a few μB a cell with the method and the k-mesh, at little cost in energy. r²SCAN+rVV10 would make the clean slab a stronger magnet, and 10 meV an atom lower than without spin, but that state isn't used.", "method": "Plane-wave PAW DFT. rev-vdW-DF2 made the structures and vibrations, from starts that learned potentials proposed, and r²SCAN+rVV10, optB88-vdW and RPBE are single points on those structures. optB88-vdW is close kin to rev-vdW-DF2, so their agreement shows little, and RPBE has no dispersion, so it binds large fragments too weakly. A star marks what is adsorbed. Each fragment is alone in its cell on a clean face, where a film that grows is crowded and rough. Energies are electronic, with no zero-point energy unless they say so. The slab is Ti54Si36, with its lowest 48 atoms held, in a cell of 1.44 nm² by 25 Å, with a dipole correction. Its k-mesh is 2×2 shifted for structures and 3×3 shifted for energies, which are extrapolated from a Gaussian smearing of 0.2 eV. Each energy had a search for lower electronic states. rev-vdW-DF2's also tested for a magnet, and the other methods have spin only where it found one. Free molecules and solids were relaxed in rev-vdW-DF2 too, in cells and meshes of their own, and each method has one cutoff for them and the slab. Atoms count as bonded within 1.22 times the sum of their covalent radii plus 0.1 Å, and hollows of different stacking aren't told apart. Wavenumbers are with the slab held still, so by the reduced mass the stretch of a bond to one of its atoms is too low, by up to about half where that atom is much the lighter.", "search": "The learned potential PET-MAD relaxed 40 starts, which were made by docking it at random sites. It then tried 16 changes to the lowest. Another learned potential relaxed 96 more starts. DFT relaxed 3 of the proposed structures.", "known_errors": ["Against 9 binding energies of H, O and small molecules on Ru, Rh and Ir, derived from measurements, the mean absolute error was 0.33 eV (29% of the mean size) in rev-vdW-DF2, 0.49 (43%) in r²SCAN+rVV10, 0.33 (29%) in optB88-vdW and 0.29 (25%) in RPBE. In rev-vdW-DF2, all of them were too strong. RPBE's error is mostly that of NH₃ and two alkanes, which it binds too weakly or not at all. In rev-vdW-DF2, 7 differences between them of over 0.2 eV (0.61 on average) were 25% off, and 100% had the right sign. So rev-vdW-DF2 missed our pass mark (0.2 eV and 25%, with differences under 50% off and 85% right in sign). Trends between faces are barely tested. No measured case had a halogen, a precursor or a large ligand, or was on Mo or a compound.", "In all 26 whole reactions that were checked against tabulated enthalpies (of metal halides, carbonyls and RuO₄), all four methods put the way from the gaseous precursor to the film too far uphill, by a mean 1.6 to 1.9 eV a molecule (47% to 57% of the mean size). Their spread doesn't show this error, and how it's shared among the steps is unknown.", "A random 75 early fragments were searched again, about three times as hard and from another seed. In rev-vdW-DF2 that found a state over 0.1 eV lower (3% of a mean formation energy) in 6 of them, by at most 0.8 eV. The larger ones among them had had about 50 to 65 starts on PET-MAD, where later ones have 112."], "first_starts_that_became_something_else_on_PET-MAD": {"Ti* + CH2*": 1}, "formation_energy_eV": {"reaction": "Ti(solid) + CH4(g) → Ti(CH2)* + H2(g)", "rev-vdW-DF2": 0.23, "r²SCAN+rVV10": 0.25, "optB88-vdW": 0.32, "RPBE": 0.76, "range": "0.53 eV, 136% of their mean size (0.09 eV without RPBE)", "signs": "agree"}, "in_rev-vdW-DF2": {"bonded": "Ti to 3 Si and 4 Ti; C to 1 Si and 1 Ti; H to 1 Ti", "bonds_to_the_slab_Å": {"Ti1–Ti(s)": [2.52, 2.94, 3.26, 3.35], "Ti1–Si(s)": [2.53, 2.56, 2.72], "C2–Si(s)": [1.95], "C2–Ti(s)": [2.22], "H3–Ti(s)": [1.99]}, "own_bonds_Å": {"Ti1–C2": 2.26, "C2–H3": 1.17, "C2–H4": 1.1}, "bader_charge_e": "not given, as its basins were doubtful", "work_function_eV": {"clean": 4.54, "with_it": 4.08}, "d_band_centre_of_the_bonded_atoms_when_clean_eV": 1.02, "moment_of_the_cell_μB": {"clean": 2.07, "with_it": 1.35}, "largest_move_of_a_slab_atom_Å": 0.23, "wavenumbers_cm-1": "153 185 225 277 297 367 558 575 739 1433 2239 2972", "poses_and_their_eV_above_it_on_the_structures_mesh": [["Ti to 3 Si and 4 Ti; C to 1 Si and 1 Ti; H to 1 Ti", 0.0], ["Ti to 3 Si and 4 Ti; C to 1 Si and 1 Ti", 0.34]], "structure_Å": "Ti1 0.00 0.00 1.22; C2 0.57 2.18 1.39; H3 1.61 2.70 1.40; H4 0.09 2.56 2.32; Ti(s) -0.08 -0.25 -1.28; Ti(s) 2.00 1.61 -0.20; Ti(s) 0.43 -2.99 -0.22; Ti(s) -2.84 0.69 -0.23; Si(s) 2.05 -1.04 0.09; Si(s) -1.87 -1.63 0.13; Si(s) -0.59 2.03 -0.16"}, "doubts": ["Some of these results are doubtful; see the notes after them."], "notes_on_the_results": {"doubts": ["It has no spin in r²SCAN+rVV10, which would make the slab a stronger magnet. Its energy includes rev-vdW-DF2's change with spin less the clean slab's, of -0.02 eV.", "It had the program's warning on its electronic state: changed order, unconfirmed state."]}, "run_times": ["a search for a fragment's poses with the learned potential PET-MAD (94 atoms): 161 s on 16 vCPUs (AMD EPYC).", "relaxations with a learned potential, and not DFT (94 atoms): 15 s on one shared H100.", "rev-vdW-DF2 relaxation of a slab, 4 runs (90 to 94 atoms): 360 to 987 s each on 16 vCPUs (AMD EPYC, Intel Xeon).", "rev-vdW-DF2 single point on a slab, with a search for lower electronic states, 5 runs (90 to 94 atoms): 38 to 9,352 s each on 16 vCPUs (AMD EPYC, Intel Xeon).", "r²SCAN+rVV10 single point on a slab, with a search for lower electronic states, 2 runs (90 to 94 atoms): 301 to 334 s each on 16 vCPUs (AMD EPYC, Intel Xeon).", "optB88-vdW single point on a slab, with a search for lower electronic states, 2 runs (90 to 94 atoms): 889 to 1,378 s each on 16 vCPUs (AMD EPYC).", "RPBE single point on a slab, with a search for lower electronic states, 2 runs (90 to 94 atoms): 1,175 to 1,279 s each on 16 vCPUs (AMD EPYC).", "rev-vdW-DF2 force constants of an adsorbate by finite differences in the DFT code (94 atoms): 1,282 s on 16 vCPUs (Intel Xeon)."]}